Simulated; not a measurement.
{"formula": "Ti4WZn3", "space_group": "P4/mmm", "property": "magnetic ground state among collinear orders", "method": {"name": "r²SCAN", "program": "dft", "known_error": "On metals with no moment on V to Ni or in an f shell in our tests, it told rightly whether a magnet has a net moment or is an antiferromagnet in 4 of 7, gave moments to 7 of 18 that have no magnetic order, and made weak magnets' moments several times too large. Its competing phases and elements may have used any of our builds. Put on one zero, their energies agreed within 0.13 meV per atom in nine of ten, but about one magnetic run in fifty ended in another state."}, "notes": ["The moments are spins alone, and a site's is that within a sphere whose radius is about 0.4 of its atom's shortest bond.", "A label such as Ti2 counts that element's sites, in the structure's order.", "The values with spin–orbit coupling rest on a further run, with no atom moved and the spins started along c. All the others leave it out."], "caution": "Some of these results are doubtful; see the notes after them.", "values": {"magnetic_order": "antiferromagnetic", "kind_of_order_is_decided_in_this_method": true, "net_moment_μB_per_formula_unit": 0.0, "site_moments_μB": {"Ti2": [0.67, -0.67]}, "with_spin_orbit": {"sizes_of_spin_moments_μB": {"Ti": {"from": 0.03, "to": 0.67}}}, "without_it_on_the_same_k_points": {"sizes_of_spin_moments_μB": {"Ti": {"from": 0.03, "to": 0.67}}}, "list_of_orders": [{"order": "the ground state's order (spins opposed in none of the Ti2–Ti2 pairs at 3.06 Å, half at 3.18 Å and all at 9.23 Å)", "energy_meV_per_magnetic_atom": -16.1}, {"order": "spins opposed in none of the Ti2–Ti2 pairs at 3.06 Å, half at 3.18 Å and none at 9.23 Å", "energy_meV_per_magnetic_atom": -15.4}, {"order": "spins opposed in none of the Ti2–Ti2 pairs at 3.06 Å, all at 3.18 Å and all at 9.23 Å (0.3 μB on Ti)", "energy_meV_per_magnetic_atom": -3.7}, {"order": "spins opposed in none of the Ti2–Ti2 pairs at 3.06 Å, 3/4 at 3.18 Å and none at 9.23 Å (0.5 μB on Ti)", "energy_meV_per_magnetic_atom": -2.8}, {"order": "spins opposed in all of the Ti2–Ti2 pairs at 3.06 Å, half at 3.18 Å and none at 9.23 Å (0.3 μB on Ti)", "energy_meV_per_magnetic_atom": -1.4}, {"order": "no moments", "energy_meV_per_magnetic_atom": 0}]}, "structure": {"cell": {"a": 3.19, "c": 12.284}, "sites": [["Ti", "2g", 0, 0, 0.1211], ["Ti", "2g", 0, 0, 0.3763], ["W", "1c", 0.5, 0.5, 0], ["Zn", "1d", 0.5, 0.5, 0.5], ["Zn", "2h", 0.5, 0.5, 0.2485]], "relaxed_in": "r²SCAN", "starting_structure": "a calculated one from the Alexandria database"}, "ground_state": {"method": "r²SCAN", "program": "dft", "energy_above_hull_meV_per_atom": 22}, "notes_on_the_results": {"notes": ["By their coarse meshes of k-points, the list's energies can be several meV off.", "Spins are parallel out to 3.04 Å, and opposed in half of the Ti2–Ti2 pairs at 3.19 Å and in half at 4.41 Å. Only some starts reach its moments, and DFT often gives such a metal moments that the real one lacks, so this one's may not be real.", "This is the lowest state found from 16 collinear starts. The list's distances and energies, per magnetic atom, are from rougher runs with fewer k-points, on the structure relaxed from parallel spins. With the two compared states relaxed and with the full k-points, this state lies 20 meV per magnetic atom below the state without moments. The list leaves out further states, from −1.5 up. The atoms that count as magnetic here are half of the Ti.", "In its magnetic order, a distortion strains the crystal by up to 0.8%, which is averaged out in the structure that is given."]}}